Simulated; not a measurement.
{"formula": "Ba2YAlSe5", "space_group": "P-1", "property": "point defect", "of": {"defect": "Cr on Y's site"}, "method": {"name": "HSE06 supercell at one k-point, with the atoms held where r²SCAN+rVV10 left them after a search in PBEsol, and corrected for its size", "program": "VASP 6.6.1, with our DFT code for the band gap and the permittivities, and pydefect 0.10.1 for the correction", "known_error": "Twelve levels of V to Ni in five semiconductors, none an oxide or halide, lay 0.2 eV too near the valence band on average and up to 0.75."}, "notes": ["Charges from +3 to −3 were calculated, in a supercell of 54 atoms whose images lie 10.6 Å apart. There, at one mean-value k-point, away from Γ, VASP relaxed 49 defect structures with PBEsol, and then, with r²SCAN+rVV10, the best at each charge that the defect held. A relaxation stops, often at its first step in the second functional, once it is predicted to gain under 4 meV more in the first or 8 meV in the second, and that gain is counted. One that runs out of steps may have up to 50 meV left. The size correction (after Kumagai and Oba) uses a static permittivity of 11.5 to 12.5 by axis.", "Only the nearest neighbours are listed, so longer bonds may be left out.", "The remaining notes are on the crystal's structure and ground state.", "The gap in r²SCAN+rVV10 is typically 20 to 30% too narrow, by our tests."], "caution": "Some of these results are doubtful; see the notes after them.", "structure": {"cell": {"a": 7.293, "b": 8.683, "c": 9.424, "alpha": 103.57, "beta": 102.9, "gamma": 107.46}, "sites": [["Ba", "2i", 0.1308, 0.4759, 0.2893], ["Ba", "2i", 0.1627, 0.991, 0.2951], ["Y", "2i", 0.4977, 0.2295, 0.998], ["Al", "2i", 0.3044, 0.3717, 0.6899], ["Se", "2i", 0.008, 0.7582, 0.5057], ["Se", "2i", 0.2037, 0.9108, 0.9453], ["Se", "2i", 0.2117, 0.4076, 0.9252], ["Se", "2i", 0.4815, 0.6499, 0.6876], ["Se", "2i", 0.488, 0.1866, 0.6852]], "relaxed_in": "r²SCAN+rVV10", "starting_structure": "a guess, made by putting other elements into another crystal's structure, and relaxing or resizing it with learned potentials"}, "values": {"host_band_gap_eV": 2.53, "stable_charges": [0, -1], "transition_levels": [{"charges": "0/-1", "above_valence_band_eV": 1.46, "below_conduction_band_eV": 1.07}]}, "ground_state": {"method": "r²SCAN+rVV10", "program": "our DFT code", "energy_above_hull_meV_per_atom": 0, "magnetic_order": "none"}, "notes_on_the_results": {"notes": ["VASP then ran HSE06 on seven of the defect's structures and on the perfect cell, with the atoms held. Those are the states that were stable in r²SCAN or might become so, with any other spin that lay lowest in PBEsol but that neither of the two could hold, and the hybrid hasn't tested any other charge. The valence-band top is the perfect cell's highest level, moved by r²SCAN's step from its k-point to the true top, and the gap of 2.5 eV is HSE06's by our DFT code.", "As the Fermi level rises through the gap, the defect's charge goes from 0 to −1. (0/−1) lies 1.46 eV above the valence-band top and 1.07 eV below the conduction-band bottom. No positive state was found to be stable in the gap (though the crossing (+1/0) lies only 0.05 eV inside the valence band).", "Counting from the valence-band top, the study from r²SCAN+rVV10's energies, in the same gap, has (+1/0) at 0.19 eV; (0/−1) at 1.75 eV.", "At a charge of 0, with three unpaired electrons and 90% of the atoms' spin on one Cr, it has 6 Se at 2.60 to 2.81 Å, where Y had 6 Se at 2.80 to 3.03 Å. At a charge of −1, with four unpaired electrons and 96% of the atoms' spin on one Cr, it has 5 Se at 2.63 to 2.82 Å, where Y had 6 Se at 2.80 to 3.03 Å (of which 1 Se is now 3.44 Å away).", "In HSE06 some of the charge is in a band at a charge of +3 and −3, so those are left out.", "At a charge of +1, −1 and −3 at least one starting structure didn't settle, or rearranged the whole cell, and is left out. Where Cr has a partly filled d or f shell, its levels are less sure, since its structures and spins come from semilocal functionals, and a hybrid too can misplace such a shell.", "HSE06 often makes so wide a gap too narrow, by a few tenths of an eV or, in the widest, by over 2 eV, so levels may lie further from one edge or both than is given, and one just inside the true gap may be missed."]}, "run_times": {"this_property": ["Our DFT code, r²SCAN single point (18 atoms, 24 k-points): 19 s on 4 vCPUs (AMD EPYC).", "Our DFT code, r²SCAN single point (18 atoms, 80 k-points): 17 s on 16 vCPUs (AMD EPYC).", "Our DFT code, r²SCAN single point with band energies, 3 runs (18 atoms, 24 k-points): from 10 s (bands at 14 k-points) to 22 s (bands at 93 k-points) on 16 vCPUs (AMD EPYC), summing to 44 s.", "Our DFT code, HSE06 single point with band energies (18 atoms, 24 k-points, bands at 1 k-point): 3.9 min on 32 vCPUs (Intel Xeon).", "Our DFT code, r²SCAN single point with band energies (18 atoms, 36 k-points, bands at 4 k-points): 8 s on 16 vCPUs (AMD EPYC).", "Our DFT code, r²SCAN DFPT Γ-point phonons, permittivity and Born charges with their ground state (18 atoms, 36 k-points, further k-points of its own for the field's response): 94 s on 16 vCPUs (AMD EPYC).", "pydefect, finite-size charge corrections, 56 runs: 1 to 3 s each on 4 vCPUs (AMD EPYC), summing to 2.2 min.", "Its runs, timed or not, include those on the perfect crystal, and the semilocal search for the defect's structures."]}}